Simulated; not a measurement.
{"formula": "SrRu2Si2", "space_group": "I4/mmm", "property": "Mössbauer parameters", "of": {"nucleus": "99Ru"}, "method": {"name": "r²SCAN", "program": "dft", "known_error": "In our tests its isomer shifts missed 11 measured ones by 0.06 mm/s on average, of a range of 1.9."}, "notes": ["The parameters are for atoms at rest. Velocities are for the γ ray of 89.4 keV. The coupling is eQVzz, for the excited level's tabulated quadrupole moment Q of +231 mb (Stone, IAEA, INDC(NDS)-0833, 2021).", "The isomer shift is against Ru metal, from the density at the nucleus by a straight line that is fitted to the measured shifts of 11 sites. Four of those are complex ions, which we calculated in salts of our own choice. We haven't compared this nucleus's calculated couplings with measured ones."], "structure": {"cell": {"a": 4.245, "c": 10.181}, "sites": [["Sr", "2a", 0, 0, 0], ["Ru", "4d", 0, 0.5, 0.25], ["Si", "4e", 0, 0, 0.3514]], "relaxed_in": "r²SCAN", "starting_structure": "a calculated one, made by putting other elements into a structure from the Materials Project or the Crystallography Open Database and relaxing it with the learned potential PET-OMat"}, "values": {"sites": {"Ru": {"isomer_shift_mm_per_s": -0.33, "quadrupole_coupling_mm_per_s": 0.71, "Vzz_1e21_V_per_m2": 9.11, "asymmetry": 0, "Vzz_axis": "along c"}}}, "ground_state": {"method": "r²SCAN", "program": "dft", "energy_above_hull_meV_per_atom": 23, "magnetic_order": "none"}, "notes_on_the_results": {"notes": ["By Löwdin's projections, Ru's d orbitals hold 7.58 electrons, and dxy + dx²−y² − (dxz + dyz)/2 − dz² is −0.26, with z along the axis of Vzz. These counts move charge from anions to cations, so they compare only between sites with like neighbours, and to about 0.03 electron. A positive imbalance makes Vzz more positive, but uneven p orbitals, which aren't counted, often outweigh it.", "The remaining notes are on the crystal's structure and ground state.", "The crystal lies 23 meV per atom above another structure of this formula, one from Alexandria in space group Fddd."]}, "run_times": {"this_property": ["r²SCAN single point with electric field gradients, 2 runs (5 atoms): 11 s (2,025 k-points) and 22 s (4,608 k-points) on 4 vCPUs.", "r²SCAN single point (5 atoms, 972 k-points): 9 s on 4 vCPUs (AMD EPYC).", "Together these used 2.8 vCPU-minutes."]}}